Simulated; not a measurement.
{"formula": "InGaAs2", "space_group": "I-42d", "property": "second-order optical susceptibility", "method": {"name": "r²SCAN perturbation theory to third order, for the electrons at low frequency with the ions held, on the structure from r²SCAN+rVV10", "program": "The DFT code, with our own scripts for the figures over directions", "known_error": "The error of these figures isn't known, since our tests against measurement counted no such run."}, "notes": ["The response has local fields but no excitons, and keeps r²SCAN's own gap, which is about 0.5 eV on its k-mesh, though a mesh can miss the band edges.", "A direction in square brackets is a lattice vector's."], "caution": "Some of these results are doubtful; see the notes after them.", "structure": {"cell": {"a": 5.875, "c": 11.656}, "sites": [["In", "4a", 0, 0, 0], ["Ga", "4b", 0, 0, 0.5], ["As", "8d", 0.2757, 0.25, 0.125]], "relaxed_in": "r²SCAN+rVV10", "starting_structure": "a calculated one from the Alexandria database"}, "values": {"powder_d_pm_per_V": null, "largest_d_with_pump_and_harmonic_polarised_alike_pm_per_V": null}, "ground_state": {"method": "r²SCAN+rVV10", "program": "dft", "energy_above_hull_meV_per_atom": 8, "magnetic_order": "none"}, "notes_on_the_results": {"notes": ["This run failed a check, so its figures are only in these notes, as calculated, and aren't given as values. In r²SCAN+rVV10 the least direct gap is only 0.51 eV, which is too small for us to rely on a response of third order.", "d = χ⁽²⁾/2 in pm/V, with x, y and z along a, b and c: d₁₄ = +168, and symmetry gives the rest.", "Kurtz and Perry's root mean square over orientations, as for a powder, is 142 pm/V. With the pump and its harmonic polarised alike, d reaches 194 pm/V, along [221].", "The electrons' refractive index at low frequency is 3.515 for light polarised across c and 3.492 along it. Miller's ratio, the powder's d over the cube of the mean susceptibility of 11.3, is 0.098 pm/V.", "The k-points, the basis and the real-space grids leave an error of up to about 14% of the largest entry of χ⁽²⁾. That is the program's own bound, whose part from the k-points was 2 to 25 times the true error in our tests.", "The remaining notes are on the crystal's structure and ground state.", "Only estimates put some other structures of this formula higher, so one may still be lower. They rest partly on a stored DFT result in the DFT code's r²SCAN, shifted by a fit to the scale of the DFT code's r²SCAN+rVV10, and partly on a structure that a learned potential relaxed, and DFT didn't.", "At its size, the gap in r²SCAN+rVV10 is typically 20 to 40% too narrow, by our tests, and can be under half the real one."]}, "run_times": {"this_property": ["r²SCAN DFPT Raman tensors and χ⁽²⁾ with their ground state (8 atoms, 4×4×4 k-mesh, 1,200-point k-mesh for the field's response in a reduced basis): 51 min on 16 vCPUs (AMD EPYC)."]}}